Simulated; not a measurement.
{"formula": "Ba3Zr2VO9", "space_group": "C2/m", "property": "magnetic ground state among collinear orders", "method": {"name": "r²SCAN+U (U = 1 eV on V)", "program": "dft", "known_error": "On oxides and halides with a U in our tests, it told rightly whether a magnet has a net moment or is an antiferromagnet in 158 of 184, missed measured ordered moments by 0.3 μB on average, and gave an order to 10 of 11 that really have none. Its competing phases and elements may have used one too. Put on one zero, their energies agreed within 0.13 meV per atom in nine of ten, but about one magnetic run in fifty ended in another state."}, "notes": ["The moments are spins alone, and a site's is that within a sphere whose radius is about 0.4 of its atom's shortest bond.", "A label such as O3 counts that element's sites, in the structure's order.", "A U can give moments to a compound with one d electron that really has none, as it does the metal SrVO₃, and VO₂, whose ions really pair.", "With a U, an order of the d orbitals can distort a crystal far more than it really does."], "caution": "Some of these results are doubtful; see the notes after them.", "structure": {"cell": {"a": 10.038, "b": 5.851, "c": 7.137, "beta": 90.82}, "sites": [["Ba", "2a", 0, 0, 0], ["Ba", "4i", 0.334, 0, 0.3362], ["Zr", "4i", 0.3341, 0, 0.826], ["V", "2c", 0, 0, 0.5], ["O", "2b", 0, 0.5, 0], ["O", "4e", 0.25, 0.25, 0], ["O", "4i", 0.1522, 0, 0.6569], ["O", "8j", 0.0844, 0.2442, 0.3409]], "relaxed_in": "r²SCAN+U (U = 1 eV on V)", "starting_structure": "a calculated one from the Alexandria database"}, "values": {"magnetic_order": "antiferromagnetic", "kind_of_order_is_decided_in_this_method": true, "net_moment_μB_per_formula_unit": 0.0, "site_moments_μB": {"V": [0.79, -0.79], "O3": [0.04, -0.04]}, "list_of_orders": [{"order": "the ground state's order (spins opposed in half of the V–V pairs at 5.81 Å, all at 5.85 Å and none at 7.14 Å)", "energy_meV_per_magnetic_atom": -6.4}, {"order": "spins opposed in half of the V–V pairs at 5.81 Å, all at 5.85 Å and all at 7.14 Å", "energy_meV_per_magnetic_atom": -6.4}, {"order": "spins opposed in none of the V–V pairs at 5.81 Å, none at 5.85 Å and all at 7.14 Å", "energy_meV_per_magnetic_atom": -0.5}, {"order": "spins opposed in all of the V–V pairs at 5.81 Å, none at 5.85 Å and none at 7.14 Å", "energy_meV_per_magnetic_atom": -0.3}, {"order": "parallel spins", "energy_meV_per_magnetic_atom": 0}]}, "ground_state": {"method": "r²SCAN+U", "program": "dft", "energy_above_hull_meV_per_atom": 28}, "notes_on_the_results": {"notes": ["By their coarse meshes of k-points, the list's energies can be several meV off.", "The crystal's relaxation began in space group P-3m1 with 15 atoms in the primitive cell, and didn't keep that symmetry.", "The lowest calculated mixture of competing phases rests on the fitted energy of V, with which that metal's compounds are usually off by 0.1 eV for each of its atoms, and seldom by over 0.3. Alloys and other metal-rich compounds of V are left out in r²SCAN+U, and one of them might lower the mixture.", "Spins are opposed in half of the V–V pairs at 5.81 Å and in all at 5.85 Å. The spins form alternating (1 −1 0) layers, 5.1 Å apart.", "This is the lowest state found from seven collinear starts. The list's distances and energies, per V, are from rougher runs with fewer k-points, on the structure relaxed from parallel spins. With the two compared states relaxed and with the full k-points, this state lies 6.4 meV per V below parallel spins. The list leaves out further states, from +0.1 up.", "The electrons with a U may settle in several states, and this is the lowest that a search found in this cell. The orbitals with a U have less symmetry than the starting structure, and the atoms were free to follow."]}}